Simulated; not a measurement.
{"formula": "Hf3Sn2S8", "space_group": "C2/m", "property": "surface energy and band edges", "of": {"face": "(3 1 0)", "termination": "Sn, with S at 1.21 Å, S at 2.18 Å, Hf at 2.37 Å, S at 2.72 Å and S at 3.03 Å beneath it as cut"}, "method": {"name": "r²SCAN on a slab", "program": "dft"}, "notes": ["The cut isn't flat, but goes round some atoms.", "The cut breaks 9.5 Sn–S (2.66 to 2.72 Å) and 2.4 Hf–S (2.50 Å) bonds per nm², for the two new faces together.", "The slab is bare and stoichiometric. A learned potential (PET-OMat) chose its cut and starting positions, from which r²SCAN relaxed it, with its middle held.", "The values leave out spin–orbit coupling."], "caution": "Some of these results are doubtful; see the notes after them.", "values": {"surface_energy_J_per_m2": null, "ionisation_energy_eV": null, "electron_affinity_eV": null}, "structure": {"cell": {"a": 14.277, "b": 7.403, "c": 6.442, "beta": 108.07}, "sites": [["Hf", "2a", 0, 0, 0], ["Hf", "4h", 0, 0.2565, 0.5], ["Sn", "4i", 0.2902, 0, 0.8552], ["S", "4i", 0.1021, 0, 0.3994], ["S", "4i", 0.3886, 0, 0.5552], ["S", "8j", 0.1069, 0.2353, 0.8976]], "relaxed_in": "r²SCAN", "starting_structure": "a calculated one from the Alexandria database", "slab": {"atoms": 39, "thickness_A": 11.6, "surface_cell": {"a": 6.44, "b": 13.2, "gamma": 99.7}}}, "ground_state": {"method": "r²SCAN", "program": "dft", "energy_above_hull_meV_per_atom": 64, "magnetic_order": "none"}, "notes_on_the_results": {"notes": ["More than 3.5 Å below the face, neighbouring atoms move 0.5 Å against each other as the slab relaxes, so it may no longer be a piece of this crystal. So its figures are unreliable, and none is given as a value.", "The remaining notes are on the crystal's structure and ground state.", "At its size, the gap in r²SCAN is typically 20 to 40% too narrow, by our tests, and can be under half the real one."], "on_the_method": {"known_error": "None applies, since it gives no value."}}, "run_times": {"this_property": ["The learned potential PET-OMat, first guess at the structure, which DFT may not use (13 atoms): 9 s on 4 vCPUs (AMD EPYC).", "The learned potential PET-OMat, screening and relaxations of candidate slabs, 3 runs (at most 128 atoms): from 70 s (1 face) to 6.5 min (15 faces) on 16 vCPUs (AMD EPYC), summing to 9.5 min.", "r²SCAN relaxation in a fixed cell, 7 runs (cell with vacuum): from 29 s (26 atoms, 12 k-points, 8 steps) to 1.9 min (39 atoms, 8 k-points, 9 steps) on 16 vCPUs, summing to 6.5 min.", "r²SCAN single point, 8 runs (cell with vacuum): from 13 s (26 atoms, 20 k-points) to 87 s (65 atoms, 12 k-points) on 16 vCPUs, summing to 3.8 min.", "r²SCAN single point, 5 runs: from 27 s (13 atoms, 135 k-points) to 52 s (13 atoms, 108 k-points) on 4 vCPUs (Intel Xeon), summing to 2.8 min.", "r²SCAN single point with band energies, 3 runs (cell with vacuum): from 30 s (39 atoms, 20 k-points, bands at 16 k-points) to 62 s (65 atoms, 12 k-points, bands at 17 k-points) on 16 vCPUs, summing to 2.2 min.", "r²SCAN single point with band energies, 2 runs (13 atoms, bands at 1 k-point): 8 s (48 k-points) and 21 s (60 k-points) on 4 vCPUs.", "HSE06 single point with band energies (13 atoms, 48 k-points, bands at 1 k-point): 16 s on 16 vCPUs (AMD EPYC).", "HSE06 single point, 3 runs (cell with vacuum): from 45 s (26 atoms, 9 k-points) to 2.0 min (39 atoms, 4 k-points) on 16 vCPUs, summing to 4.2 min.", "Together these used 7.3 vCPU-hours.", "These runs were for 4 cuts of its faces together."]}}